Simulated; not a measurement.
{"formula": "La2MgPt4Zn3", "space_group": "P-4m2", "property": "optical response and colour of a metal", "method": {"name": "r²SCAN", "program": "dft", "known_error": "In our tests on 21 metals, its reflectance near 633 nm missed the measured one by 4 percentage points in the median, but by 19 to 28 in copper, TiN and AuAl₂, and in an earlier test by 38 in VN."}, "notes": ["The spectrum is that of independent particles, without local fields or spin–orbit coupling. The free electrons' damping isn't calculated, but taken as 0.1 eV. The transitions between bands are smeared by 0.1 eV, and their lifetimes, which would smooth peaks and dips, are left out.", "A reflectance is a flat surface's at normal incidence, and the colour is that of its mirror reflection in daylight. They and ε are means over polarisations. The film is free-standing and has that mean ε, and the sunlight is AM1.5G. The sphere is far smaller than the wavelength, and a value for a range is a mean over photon energy.", "r²SCAN misplaces the f levels of La, so the transitions from or to them are unreliable.", "The lowest plasmon is taken as the first energy at which ε₁ rises through zero with an ε₂ under 2, or under 5 if that zero is sharp. The strongest peak of energy loss can lie far higher. Over 8 eV ε₁ often grazes zero, so the plasmon can be many eV wide, and another zero could have counted. Its energy hasn't been tested against measurement."], "structure": {"cell": {"a": 4.193, "c": 11.123}, "sites": [["La", "2g", 0, 0.5, 0.262], ["Mg", "1a", 0, 0, 0], ["Pt", "1c", 0.5, 0.5, 0.5], ["Pt", "1d", 0, 0, 0.5], ["Pt", "2g", 0, 0.5, 0.8541], ["Zn", "1b", 0.5, 0.5, 0], ["Zn", "2g", 0, 0.5, 0.6267]], "relaxed_in": "r²SCAN", "starting_structure": "a calculated one from the Alexandria database"}, "values": {"unscreened_plasma_energy_of_free_electrons_eV": 4.38, "least_unscreened_plasma_energy_over_polarisations_eV": 4.32, "polarisation_of_plasmon_and_onset": "none, as they are those of the mean ε", "lowest_plasmon_eV": 10.78, "interband_onset_eV": null, "reflectance_percent": {"450 nm": 45, "550 nm": 52, "633 nm": 58, "650 nm": 58}, "permittivity_at_633_nm": {"ε1": -5.7, "ε2": 14}, "interband_ε2": {"0.5 eV": 70, "0.75 eV": 65, "1 eV": 35, "1.25 eV": 26, "1.5 eV": 20, "2 eV": 14, "3 eV": 11, "5 eV": 6.1}, "plasmonic_quality_−ε1/ε2_at_633_nm": 0.4, "colour_CIELAB": {"L*": 77, "a*": 4, "b*": 7, "C*": 8}, "sunlight_absorbed_by_an_opaque_piece_percent": 38, "daylight_through_a_10_nm_film_percent": 34, "width_of_hyperbolic_range_eV": 0.0, "absorption_of_a_small_sphere_in_water_um2_per_um3": {"400 to 700 nm": 21, "700 to 1350 nm": 5.4}, "mean_interband_ε2_from_800_to_2500_nm": 42}, "ground_state": {"method": "r²SCAN", "program": "dft", "energy_above_hull_meV_per_atom": 40, "magnetic_order": "none"}, "notes_on_the_results": {"notes": ["The free electrons' plasma energy is 4.38 eV (4.4 across c and 4.3 along c). The mean ε₁ first rises through zero at 2.55 eV, but with an ε₂ of 11 that is too damped to count as a plasmon. The lowest zero that is sharp, or has little loss, is the plasmon at 10.78 eV.", "Up to 8 eV, the mean ε₂ of the transitions between bands has a local peak of 12 at 3.8 eV. It is already over 1 at 0.3 eV, the lowest energy that is looked at, so no onset is given. A clear window, in which it stays under 1 just above the plasmon, is looked for only where the plasmon lies under 5 eV.", "At 633 nm, depending on the polarisation, it reflects 59% across c and 55% along c, a contrast of 4 points.", "The absorption of a small sphere of it in water has no strong, clear peak between 0.5 and 5 eV, but rises to 86 μm² per μm³ by 5 eV. The sphere's plasmon needs ε₁ near −3.5 and a small ε₂.", "From 2.64 eV to 3.86 eV, ε₁ is negative for one polarisation and positive for another. But to count as hyperbolic it has to be larger in size than ε₂ in both, and no such range is 0.05 eV wide. Within that stretch it comes nearest at 3.08 eV, where ε is −3.9 + 11i across c and 3.6 + 8.9i along c."]}, "run_times": {"this_property": ["r²SCAN single point with independent-particle optics (10 atoms, 324 k-points, 162-point k-mesh for the optics, 176 bands, k·p interpolation between the k-points): 2.4 min on 4 vCPUs (AMD EPYC)."]}}